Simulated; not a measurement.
{"formula": "Sr5Au2In", "space_group": "I4/mcm", "property": "Bader charges", "method": {"name": "r²SCAN, with Bader's analysis of the density", "program": "our DFT code", "known_error": "In our tests on over 100 crystals, our DFT code's and VASP's mean charges of an element differed by 0.01 e in the median, and by about 0.3 e at most, in perchlorates, where our DFT code's match a calculation with all the electrons."}, "notes": ["A Bader charge is not an oxidation state: in a salt it's usually smaller, and in an alloy it also counts how the atoms share the space.", "Our own script averages the atoms' charges, and gives any maximum of the density on a bond between two like atoms of a non-metal or metalloid to those atoms.", "Electrons between the atoms, as in an electride, count as an atom's unless the density has a maximum there.", "The values leave out spin–orbit coupling."], "structure": {"cell": {"a": 8.507, "c": 15.589}, "sites": [["Sr", "4c", 0, 0, 0], ["Sr", "16l", 0.1701, 0.6701, 0.1391], ["Au", "8h", 0.376, 0.876, 0], ["In", "4a", 0, 0, 0.25]], "relaxed_in": "r²SCAN", "starting_structure": "a calculated one from the Alexandria database"}, "values": {"mean_charges_e": {"Sr": 1.22, "Au": -1.72, "In": -2.62}, "mean_basin_volumes_Å3": {"Sr": 24.9, "Au": 43.0, "In": 71.2}, "electrons_outside_the_atoms_per_formula_unit": 0.02}, "ground_state": {"method": "r²SCAN", "program": "our DFT code", "energy_above_hull_meV_per_atom": 0, "magnetic_order": "none"}, "notes_on_the_results": {"notes": ["The density has maxima away from the nuclei, whose 0.02 electrons per formula unit belong to no atom."]}, "run_times": {"this_property": ["Our DFT code, r²SCAN single point with Bader charges (16 atoms, 200 k-points): 18 s on 16 vCPUs (AMD EPYC)."]}}